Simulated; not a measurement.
{"formula": "Sc(HCO2)3", "space_group": "R-3c", "property": "electronic permittivity and Born charges", "method": {"name": "HSE06 perturbation theory, with the ions held, on the structure from r²SCAN+rVV10", "program": "dft", "known_error": "In our tests of HSE06 on 19 crystals without moments, the electronic permittivity was typically 2% from the measured one, and at worst 35% too low, but no tested crystal was molecular or hydrogen-bonded."}, "notes": ["The indices and the reflectance, at normal incidence, hold well below the gap and above the vibrations, and the polarisability is by Clausius and Mossotti's relation. A single permittivity is a mean over directions, and the single index and the reflectance follow from the mean electronic permittivity. The principal indices are listed lowest first, and the birefringence is their spread.", "Tensors have x along a and y in the plane of a and b, and a Born tensor is that of the atom at its site's listed position, with a row for each direction of the field.", "The structure's stability wasn't tested in HSE06.", "The remaining notes are on the crystal's structure and ground state.", "The gap in r²SCAN+rVV10 is typically 20 to 30% too narrow, by our tests."], "values": {"electronic_permittivity": 2.59, "refractive_index": 1.61, "principal_refractive_indices": [1.52, 1.52, 1.774], "birefringence": 0.254, "reflectance_below_the_gap": 0.054, "electronic_polarisability_Å3_per_formula_unit": 11.6, "electronic_permittivity_tensor": [[2.31, 0, 0], [0, 2.31, 0], [0, 0, 3.15]], "born_charges_e": [{"site": "Sc", "mean": 4.1, "tensor": [[3.6, 0.24, 0], [-0.24, 3.6, 0], [0, 0, 5.1]]}, {"site": "H", "mean": 0.04, "tensor": [[-0.08, 0, 0], [0, 0.15, 0.05], [0, 0.05, 0.07]]}, {"site": "C", "mean": 1.81, "tensor": [[1.36, 0, 0], [0, 0.5, -0.22], [0, -0.55, 3.57]]}, {"site": "O", "mean": -1.61, "tensor": [[-0.86, 0.44, -0.33], [0.3, -1.3, 0.42], [-0.88, 1.11, -2.67]]}]}, "structure": {"cell": {"a": 10.343, "c": 9.05}, "sites": [["Sc", "6b", 0, 0, 0], ["H", "18e", 0.3283, 0, 0.25], ["C", "18e", 0.2223, 0, 0.25], ["O", "36f", 0.0183, 0.1759, 0.372]], "relaxed_in": "r²SCAN+rVV10", "starting_structure": "a measured one from the Crystallography Open Database"}, "ground_state": {"method": "r²SCAN+rVV10", "program": "dft", "energy_above_hull_meV_per_atom": 123, "magnetic_order": "none"}, "notes_on_the_results": {"notes": ["The remaining notes are on the crystal's structure and ground state.", "Its volume ends 6% smaller than in the measured structure from which it began. The calculation leaves out thermal and zero-point expansion."]}, "run_times": {"this_property": ["HSE06 single point (26 atoms, 3×3×3 k-mesh): 10 s on 16 vCPUs (AMD EPYC).", "HSE06 DFPT permittivity and Born charges with their ground state (26 atoms, 3×3×3 k-mesh, further k-points of its own for the field's response): 64 s on 32 vCPUs (Intel Xeon).", "Together these used 37 vCPU-minutes."]}}